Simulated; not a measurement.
{"formula": "Ca5InAl2", "space_group": "I4/mcm", "property": "surface energy and work function", "of": {"face": "(1 1 0)", "terminations": ["2 Ca, with Ca2In2 at 0.85 Å beneath it as cut", "Al, with Ca4Al2 at 1.27 Å beneath it as cut"]}, "method": {"name": "r²SCAN on a slab", "program": "dft", "known_error": "In our r²SCAN tests on four faces of Fe and Ni, work functions were 0.25 to 1.0 eV too low, and Fe's mean surface energy matched measurement; other magnets' are untested."}, "notes": ["The slab was started in the crystal's magnetic order, and no other was tried at the face.", "The surface stress is rough: in our test on one face of a metal, it went from 0.8 to 1.9 N/m with the mesh and the thickness.", "The cut breaks 11.4 Ca–Al (3.24 to 3.33 Å), 6.9 Ca–Ca (3.71 to 4.11 Å) and 4.6 Ca–In (3.43 Å) bonds per nm², for the two new faces together.", "The slab's two sides differ, so its energy and stress are their means, and any pair of numbers is in the order of the terminations.", "The slab is bare and stoichiometric. A learned potential (PET-OMat) chose its cut and starting positions, from which r²SCAN relaxed it, with its middle held. A reconstruction may have been missed, and no other thickness was tried."], "caution": "The crystal's structure or ground state is in some doubt; see the notes after the results.", "structure": {"cell": {"a": 8.205, "c": 15.074}, "sites": [["Ca", "4c", 0, 0, 0], ["Ca", "16l", 0.177, 0.677, 0.1427], ["In", "4a", 0, 0, 0.25], ["Al", "8h", 0.3902, 0.8902, 0]], "relaxed_in": "r²SCAN", "starting_structure": "a calculated one from the Alexandria database", "slab": {"atoms": 32, "thickness_A": 11.6, "surface_cell": {"a": 9.51, "b": 9.51, "gamma": 104.8}}}, "values": {"mean_surface_energy_J_per_m2": 0.76, "work_function_eV": [2.95, 3.75], "mean_tensile_surface_stress_averaged_over_directions_N_per_m": 0.1, "outer_atoms_move_out_from_slab_middle_A": [{"Ca": -0.15}, {"Al": -0.11}]}, "ground_state": {"method": "r²SCAN", "program": "dft", "energy_above_hull_meV_per_atom": 25, "magnetic_order": "ferromagnetic", "kind_of_order_is_decided_in_this_method": false}, "notes_on_the_results": {"notes": ["Another cut of this face gives 0.8 J/m², as the mean of its two sides.", "The remaining notes are on the crystal's structure and ground state.", "The magnetic order is undecided, since no order with opposed spins was tried. DFT often gives a metal weak moments that the real one lacks, so this one's may not be real."]}, "run_times": {"this_property": ["The learned potential PET-OMat, first guess at the structure, which DFT may not use (16 atoms): 8 s on 4 vCPUs (AMD EPYC).", "The learned potential PET-OMat, screening and relaxations of candidate slabs, 3 runs (at most 96 atoms): from 67 s (1 face) to 7.9 min (14 faces) on 16 vCPUs (AMD EPYC), summing to 10 min.", "r²SCAN relaxation in a fixed cell, 7 runs (spin-polarised, cell with vacuum): from 56 s (32 atoms, 25 k-points, 5 steps) to 27 min (64 atoms, 12 k-points, 5 steps) on 16 vCPUs, summing to 71 min.", "r²SCAN single point, 12 runs (spin-polarised): from 1.9 min (16 atoms, 432 k-points) to 31 min (64 atoms, 24 k-points, cell with vacuum) on 16 vCPUs, summing to 1.9 h.", "Together these used 52 vCPU-hours.", "These runs were for 7 cuts of its faces together."]}}